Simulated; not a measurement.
{"formula": "C5H11CuN3O3", "space_group": "P-1", "property": "electric field gradients and quadrupole couplings", "method": {"name": "r²SCAN+rVV10", "program": "dft", "known_error": "In our tests on 74 crystals, none a known magnet or with a U, 83 quadrupole couplings lay typically 10% from the measured ones, but small ones can be far off, and in four salts with nearly degenerate d orbitals Fe's Mössbauer splittings were mostly 1.6 to 3 times too large."}, "notes": ["The gradients are for atoms at rest. Vzz is the tensor's principal value of largest size. A coupling is the size of eQVzz/h, for the isotope's tabulated quadrupole moment Q (Stone, IAEA, INDC(NDS)-0833, 2021). A site's number counts its element's sites in the structure's order.", "The gradients are those of the magnetic state, whose order, uneven filling of the orbitals or slight distortion can give a site a gradient or an asymmetry that the structure's symmetry forbids. Where it makes a site's atoms differ, the largest is given. An NQR line leaves out the hyperfine field of that order, which would split it.", "Our tests had no ²H, and no ¹⁴N in a molecule. Where water or a CH₃, NH₃ or NH₄ group turns, a measured coupling is an average, and can be far smaller.", "The remaining notes are on the crystal's structure and ground state.", "r²SCAN binds monovalent Cu in oxides too weakly against divalent Cu and the metal, by about 0.1 eV for each Cu atom in our test against measurement. So it makes Cu₂O unstable against CuO and Cu, though the real one is stable.", "Without a U, the gap in r²SCAN+rVV10 of a compound with moments on an open d shell can be several times too narrow.", "r²SCAN+rVV10 can choose the wrong magnetic order, or give one to a crystal that really has none."], "caution": "Some of these results are doubtful; see the notes after them.", "structure": {"cell": {"a": 3.674, "b": 7.447, "c": 14.297, "alpha": 97.8, "beta": 90.3, "gamma": 98.56}, "sites": [["Cu", "2i", 0.1308, 0.4144, 0.4048], ["C", "2i", 0.2008, 0.3615, 0.2031], ["C", "2i", 0.221, 0.2408, 0.5787], ["C", "2i", 0.2304, 0.3086, 0.0354], ["C", "2i", 0.368, 0.1265, 0.2758], ["C", "2i", 0.4633, 0.122, 0.8301], ["O", "2i", 0.1115, 0.3849, 0.5375], ["O", "2i", 0.1538, 0.4235, 0.1192], ["O", "2i", 0.4739, 0.9587, 0.2637], ["N", "2i", 0.1333, 0.4715, 0.278], ["N", "2i", 0.307, 0.1976, 0.1977], ["N", "2i", 0.3383, 0.1973, 0.3637], ["H", "2i", 0.0143, 0.1165, 0.5688], ["H", "2i", 0.0552, 0.5888, 0.2618], ["H", "2i", 0.0568, 0.175, 0.0296], ["H", "2i", 0.17, 0.3809, 0.9772], ["H", "2i", 0.275, 0.28, 0.6546], ["H", "2i", 0.2543, 0.0328, 0.863], ["H", "2i", 0.2835, 0.8508, 0.1269], ["H", "2i", 0.3694, 0.2513, 0.8221], ["H", "2i", 0.4824, 0.2067, 0.55], ["H", "2i", 0.4096, 0.1144, 0.4092], ["H", "2i", 0.5177, 0.2885, 0.0353]], "relaxed_in": "r²SCAN+rVV10", "starting_structure": "a measured one from the Crystallography Open Database"}, "values": {"sites": {"Cu": {"Vzz_1e21_V_per_m2": -5.69, "asymmetry": 0.34, "Vzz_axis": "at 89° to its shortest bond (to N)", "isotope": "63Cu", "quadrupole_coupling_size_MHz": 30.2, "highest_NQR_line_MHz": 15.4}, "C1": {"Vzz_1e21_V_per_m2": -2.74, "asymmetry": 0.36}, "C2": {"Vzz_1e21_V_per_m2": 3.18, "asymmetry": 0.03}, "C3": {"Vzz_1e21_V_per_m2": 4.58, "asymmetry": 0.06}, "C4": {"Vzz_1e21_V_per_m2": -2.66, "asymmetry": 0.43}, "C5": {"Vzz_1e21_V_per_m2": 4.6, "asymmetry": 0.07}, "O1": {"Vzz_1e21_V_per_m2": -14.6, "asymmetry": 0.92, "isotope": "17O", "quadrupole_coupling_size_MHz": 9.04, "highest_NQR_line_MHz": 2.42}, "O2": {"Vzz_1e21_V_per_m2": 17.3, "asymmetry": 0.63, "isotope": "17O", "quadrupole_coupling_size_MHz": 10.7, "highest_NQR_line_MHz": 3.01}, "O3": {"Vzz_1e21_V_per_m2": 17.4, "asymmetry": 0.57, "isotope": "17O", "quadrupole_coupling_size_MHz": 10.7, "highest_NQR_line_MHz": 3.05}, "N1": {"Vzz_1e21_V_per_m2": 4.96, "asymmetry": 0.31, "isotope": "14N", "quadrupole_coupling_size_MHz": 2.45, "highest_NQR_line_MHz": 2.02}, "N2": {"Vzz_1e21_V_per_m2": 6.93, "asymmetry": 0.85, "isotope": "14N", "quadrupole_coupling_size_MHz": 3.42, "highest_NQR_line_MHz": 3.29}, "N3": {"Vzz_1e21_V_per_m2": 4.82, "asymmetry": 0.29, "isotope": "14N", "quadrupole_coupling_size_MHz": 2.38, "highest_NQR_line_MHz": 1.96}, "H1": {"Vzz_1e21_V_per_m2": 2.7, "asymmetry": 0.07, "isotope": "2H", "quadrupole_coupling_size_MHz": 0.186, "highest_NQR_line_MHz": 0.143}, "H2": {"Vzz_1e21_V_per_m2": 3.72, "asymmetry": 0.1, "isotope": "2H", "quadrupole_coupling_size_MHz": 0.257, "highest_NQR_line_MHz": 0.199}, "H3": {"Vzz_1e21_V_per_m2": 2.75, "asymmetry": 0.09, "isotope": "2H", "quadrupole_coupling_size_MHz": 0.19, "highest_NQR_line_MHz": 0.147}, "H4": {"Vzz_1e21_V_per_m2": 2.72, "asymmetry": 0.1, "isotope": "2H", "quadrupole_coupling_size_MHz": 0.188, "highest_NQR_line_MHz": 0.145}, "H5": {"Vzz_1e21_V_per_m2": 2.78, "asymmetry": 0.07, "isotope": "2H", "quadrupole_coupling_size_MHz": 0.192, "highest_NQR_line_MHz": 0.148}, "H6": {"Vzz_1e21_V_per_m2": 2.7, "asymmetry": 0.09, "isotope": "2H", "quadrupole_coupling_size_MHz": 0.186, "highest_NQR_line_MHz": 0.144}, "H7": {"Vzz_1e21_V_per_m2": 2.79, "asymmetry": 0.1, "isotope": "2H", "quadrupole_coupling_size_MHz": 0.193, "highest_NQR_line_MHz": 0.149}, "H8": {"Vzz_1e21_V_per_m2": 2.77, "asymmetry": 0.09, "isotope": "2H", "quadrupole_coupling_size_MHz": 0.191, "highest_NQR_line_MHz": 0.148}, "H9": {"Vzz_1e21_V_per_m2": 2.68, "asymmetry": 0.06, "isotope": "2H", "quadrupole_coupling_size_MHz": 0.185, "highest_NQR_line_MHz": 0.142}, "H10": {"Vzz_1e21_V_per_m2": 3.7, "asymmetry": 0.1, "isotope": "2H", "quadrupole_coupling_size_MHz": 0.256, "highest_NQR_line_MHz": 0.198}, "H11": {"Vzz_1e21_V_per_m2": 2.8, "asymmetry": 0.09, "isotope": "2H", "quadrupole_coupling_size_MHz": 0.193, "highest_NQR_line_MHz": 0.149}}}, "ground_state": {"method": "r²SCAN+rVV10", "program": "dft", "energy_above_hull_meV_per_atom": 234, "magnetic_order": "antiferromagnetic"}, "notes_on_the_results": {"notes": ["By Löwdin's projections, Cu's d orbitals hold 9.31 electrons, and dxy + dx²−y² − (dxz + dyz)/2 − dz² is −0.55, with z along the axis of Vzz. These counts move charge from anions to cations, so they compare only between sites with like neighbours, and to about 0.03 electron. A positive imbalance makes Vzz more positive, but uneven p orbitals, which aren't counted, often outweigh it.", "Where the asymmetry is near 1, Vzz's sign and axis say little.", "The remaining notes are on the crystal's structure and ground state.", "Its volume ends 9% smaller than in the measured structure from which it began. The calculation leaves out thermal and zero-point expansion."]}, "run_times": {"this_property": ["r²SCAN+rVV10 single point with electric field gradients (46 atoms, 112 k-points, spin-polarised): 2.0 min on 16 vCPUs (AMD EPYC).", "r²SCAN+rVV10 single point (46 atoms, 112 k-points, spin-polarised): 2.9 min on 16 vCPUs (AMD EPYC).", "Together these used 77 vCPU-minutes."]}}